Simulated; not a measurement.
{"formula": "Sr3GeO5", "space_group": "P4/ncc", "property": "effective masses", "method": {"name": "r²SCAN without spin–orbit coupling or phonons, as the bare bands' conductivity masses, averaged over each edge's carriers at 300 K", "program": "The DFT code and BoltzTraP2 26.3.1", "known_error": "In our tests against HSE06 with spin–orbit coupling, r²SCAN's mean masses were 8% off for the electrons of 12 semiconductors and 13% off for the holes of nine, which were mostly too light."}, "notes": ["A carrier's mass is the harmonic mean over directions.", "The distance to the next band is the least at one k-point, among the states within 0.1 eV of the edge.", "The remaining notes are on the crystal's structure and ground state.", "The gap in r²SCAN is typically 20 to 30% too narrow, by our tests."], "caution": "Some of these results are doubtful; see the notes after them.", "values": {"electron_mass_mₑ": 0.42, "electron_masses_by_direction_mₑ": {"in the ab plane": 0.42, "along c": 0.4}, "electron_density_of_states_mass_mₑ": 0.41, "effective_density_of_conduction_states_at_300_K_per_cm3": 6.6e+18, "conduction_bottom_at": "Γ", "distance_to_the_next_conduction_band_eV": 1.2, "hole_mass_mₑ": 2.6, "hole_masses_by_direction_mₑ": {"in the ab plane": 2.0, "along c": 8.3}, "hole_density_of_states_mass_mₑ": 14, "effective_density_of_valence_states_at_300_K_per_cm3": 1.3e+21, "valence_top_at": "Γ", "distance_to_the_next_valence_band_eV": 0.0}, "structure": {"origin_choice": 2, "cell": {"a": 7.073, "c": 11.117}, "sites": [["Sr", "4c", 0.25, 0.25, -0.0114], ["Sr", "8f", 0.0559, 0.9441, 0.25], ["Ge", "4b", 0.75, 0.25, 0], ["O", "4c", 0.25, 0.25, 0.2079], ["O", "16g", 0.163, 0.5755, 0.4023]], "relaxed_in": "r²SCAN", "starting_structure": "a calculated one from the Materials Project"}, "ground_state": {"method": "r²SCAN", "program": "dft", "energy_above_hull_meV_per_atom": 6, "magnetic_order": "none"}, "notes_on_the_results": {"notes": ["Two bands meet at the valence top.", "A check of the slopes at some points suggests that the interpolation makes the holes about 9% too heavy.", "The remaining notes are on the crystal's structure and ground state.", "The crystal's relaxation moved far from the starting structure."]}, "run_times": {"this_property": ["r²SCAN single point with band energies, 6 runs (36 atoms, 16 k-points): from 14 s (bands at 18 k-points) to 1.9 min (bands at 320 k-points) on 16 vCPUs (AMD EPYC), summing to 5.5 min.", "BoltzTraP2, band interpolation and Boltzmann transport (36 atoms, 11 bands, 610 irreducible k-points): 8 s on 4 vCPUs (Intel Xeon).", "Together these used 88 vCPU-minutes."]}}